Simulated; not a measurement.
{"formula": "CuCoTeO6", "space_group": "Pc", "property": "magnetic ordering temperature, exchange couplings and magnons", "method": {"name": "r²SCAN+U (U = 3 eV on Cu and 2.3 eV on Co) fit to collinear orders' energies, with a classical Monte Carlo", "program": "The DFT code and UppASD 6.0.2", "known_error": "Our tests had too few crystals with such spins to give its error."}, "notes": ["These values belong to the calculated collinear order, which may well not be the real one, and another order would have others.", "The couplings are from the energies of collinear orders, with the relaxed crystal held. 14 runs were made, in cells of up to 72 atoms. The k-meshes have 30 to 60 points.", "Without a U, this fit gave KCuF₃ five times its measured temperature, so with spins on Cu its temperatures may be far too high.", "The model leaves out anisotropy, which can hold a collinear order against a small gain.", "The Curie–Weiss temperature is much rougher than an ordering temperature, and can have the wrong sign where couplings compete.", "A coupling's neighbours are the number of such pairs that an atom of its first site has, on average.", "With the same couplings, quantum spins S would have mean-field and Curie–Weiss temperatures (S + 1)/S times as large as these classical ones.", "With a U the couplings and magnons may still be too strong. Classical spins order too low, which can hide that in the temperature.", "The values leave out spin–orbit coupling.", "The remaining notes are on the crystal's structure and ground state.", "In our tests on ten oxides and oxychlorides of divalent Cu, the gap in r²SCAN with a U missed measured ones by 0.4 eV on average, and was from 1.0 too narrow to 0.4 too wide.", "r²SCAN+U can choose the wrong magnetic order, or give one to a crystal that really has none.", "Where Cu is beyond divalent, the gap and the moments can be false: r²SCAN with a U gave both to LaCuO₃, whose films are paramagnetic metals (Wang et al., arXiv:2504.07369, 2025)."], "caution": "Some of these results are doubtful; see the notes after them.", "structure": {"cell": {"a": 4.483, "b": 4.499, "c": 9.971, "beta": 116.65}, "sites": [["Cu", "2a", 0, 0.2505, 0], ["Co", "2a", 0.3321, 0.2498, 0.3322], ["Te", "2a", 0.6651, 0.2497, 0.6665], ["O", "2a", 0.0247, 0.0516, 0.8297], ["O", "2a", 0.3017, 0.4363, 0.498], ["O", "2a", 0.3648, 0.0586, 0.169], ["O", "2a", 0.6257, 0.4419, 0.83], ["O", "2a", 0.6877, 0.0587, 0.4983], ["O", "2a", 0.9697, 0.4421, 0.1691]], "relaxed_in": "r²SCAN+U (U = 3 eV on Cu and 2.3 eV on Co)", "starting_structure": "a calculated one from the Alexandria database"}, "values": {"neel_temperature_K": null, "mean_field_temperature_K": null, "curie_weiss_temperature_K": -55, "model_keeps_the_order": false, "magnon_bandwidth_meV": null, "mean_spins_with_what_they_induce_μB": {"Cu": 2.0}, "chief_couplings": [{"pair": "Cu–Cu", "distance_Å": 4.48, "neighbours": 2, "spins": "parallel", "J_meV": 0.6}, {"pair": "Cu–Cu", "distance_Å": 4.5, "neighbours": 2, "spins": "opposed", "J_meV": 0.8}, {"pair": "Cu–Cu", "distance_Å": 5.47, "neighbours": 2, "spins": "opposed", "J_meV": 2.8}, {"pair": "Cu–Cu", "distance_Å": 5.47, "neighbours": 2, "spins": "parallel", "J_meV": 2.6}, {"pair": "Cu–Cu", "distance_Å": 5.47, "neighbours": 2, "spins": "parallel", "J_meV": 2.4}, {"pair": "Cu–Cu", "distance_Å": 5.47, "neighbours": 2, "spins": "opposed", "J_meV": 2.3}, {"pair": "Cu–Cu", "distance_Å": 6.35, "neighbours": 2, "spins": "opposed", "J_meV": -18.6}]}, "ground_state": {"method": "r²SCAN+U", "program": "dft", "energy_above_hull_meV_per_atom": 52, "magnetic_order": "antiferromagnetic"}, "notes_on_the_results": {"notes": ["They are fitted to E = −Σ J e·e over pairs of unit vectors, so a positive J favours parallel spins. There are 7 couplings, out to 6.4 Å, which take in those of longer bonds. The fit has no separate term for one bond within that reach, at 6.35 Å, so its coupling is either missing or taken in by others. The fit misses the energies by 0.13 meV per spin, where those energies span 46 meV per spin.", "All of one atom's couplings add up to: Cu +36.5 meV. In such a sum each counts as positive where it favours this order. In the model, parallel spins lie 25 meV per spin above this order, with the structure held.", "Cooled in UppASD, the model ends in a spiral or canted state, 1.2 meV per spin below this order. That gain is 5.9% of the cooled state's energy. In that state the Cu–Cu pairs at 5.47 Å that are opposed in this order have a mean cosine of +0.14, and the Cu–Cu pairs at 5.47 Å that are parallel in this order have a mean cosine of +0.14.", "In a classical Monte Carlo (UppASD) the cooled state orders at 31 K, against 150 K in mean field. Since that state isn't the collinear order that was calculated, neither of its temperatures is given as a value.", "The remaining notes are on the crystal's structure and ground state.", "The crystal's structure is within 0.1 Å of space group P4_2nm.", "The crystal's relaxation began in space group P4_2nm with 18 atoms in the primitive cell, and didn't keep that symmetry.", "Against the structure on which the magnetic orders were first compared, the lowest one's relaxation strains the crystal by up to 1.1% and shifts atoms by up to 0.11 Å."]}, "run_times": {"this_property": ["r²SCAN+U single point, 14 runs (spin-polarised): from 62 s (36 atoms, 60 k-points) to 3.9 min (72 atoms, 36 k-points) on 16 vCPUs (AMD EPYC), summing to 34 min.", "UppASD, classical Heisenberg Monte Carlo temperature scan with the model's ground state (4 spins and 28 couplings per cell, supercells of some thousands of spins): 24 s on 16 vCPUs (Intel Xeon).", "Together these used 9.3 vCPU-hours."]}}